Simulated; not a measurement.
{"formula": "Hf4Co7Ge6", "space_group": "Im-3m", "property": "phonon spectrum", "method": {"name": "harmonic phonons by finite displacements in r²SCAN", "program": "The DFT code for the forces and phonopy 4.13 for the interpolation, with our own scripts for the force constants and sums", "known_error": "In our tests on crystals that r²SCAN makes magnetic metals, the highest optical frequency at Γ, without any longitudinal shift, was typically 4% from the measured one and at worst 19% (12 crystals), but it gave a stable ferromagnet (hcp Co) a large imaginary mode in two programs."}, "notes": ["The force constants are from frozen waves at 4 distinct wavevectors, on a superlattice that is at least 13 Å across.", "Its magnetic state has less symmetry than its space group, as has any distortion that comes with it, which can split modes, and where it makes two kinds of one named point, the softer is listed.", "The electrons are smeared by 0.15 eV, which weakens any anomaly that comes from the Fermi surface.", "The sums over the modes are given whether or not the crystal survives to each temperature, and leave out anharmonicity, thermal expansion, the electrons' part and the spins' part.", "The forces are those of its calculated ferrimagnetic order at 0 K.", "The k-points can move a metal's low modes far: in our tests a denser mesh raised one by half in one metal, and made a large imaginary one real in another.", "The spectrum is that of this magnetic state, and weak moments that the real metal lacks could hide an instability.", "An instability that the Fermi surface causes between the calculated wavevectors could be missed, as could a weak one to a uniform strain.", "The Debye temperature is that of a Debye spectrum with the same mean frequency, and can lie far from the usual one, which rests on the sound waves.", "The dispersion's lines are in the reciprocal axes of the conventional cell, and run from Γ up to the wave that doubles the primitive cell. A point with * is interpolated, which is least sure for the lowest branches, and can make a real mode imaginary. The moments make some equivalent directions unlike. Each line is only one of those, and its indices don't say which.", "The values leave out spin–orbit coupling.", "The remaining notes are on the crystal's structure and ground state.", "r²SCAN can give a metal moments that are too large, or that the real one lacks, and can choose the wrong order."], "caution": "The crystal's structure or ground state is in some doubt; see the notes after the results.", "values": {"has_imaginary_modes": false, "highest_frequency_cm-1": 322, "optical_frequencies_at_gamma_cm-1": [60, 65, 65, 97, 97, 99, 113, 134, 137, 139, 143, 143, 169, 169, 170, 176, 180, 186, 187, 192, 192, 194, 194, 200, 200, 201, 204, 206, 206, 231, 231, 232, 236, 236, 240, 240, 243, 243, 248, 248, 258, 258, 262, 300, 300, 301, 303, 307], "frequencies_at_zone_boundary_cm-1": {"H": [60, 60, 63, 104, 109, 109, 112, 113, 114, 114, 115, 115, 118, 138, 146, 153, 153, 154, 172, 172, 173, 187, 188, 188, 189, 190, 199, 199, 200, 204, 207, 212, 212, 231, 232, 232, 239, 239, 242, 242, 246, 250, 261, 261, 262, 265, 275, 293, 293, 298, 322], "N": [61, 62, 81, 85, 86, 96, 98, 100, 110, 117, 122, 127, 137, 140, 148, 150, 159, 166, 173, 174, 178, 181, 183, 187, 188, 189, 189, 200, 202, 202, 204, 210, 225, 232, 235, 236, 241, 243, 246, 249, 252, 252, 252, 253, 253, 268, 272, 297, 299, 300, 316]}, "dispersion_cm-1": {"(ζ, 0, 0)": {"ζ = 0": [0, 0, 0, 60, 65, 65, 97, 97, 99, 113, 134, 137, 139, 143, 143, 169, 169, 170, 176, 180, 186, 187, 192, 192, 194, 194, 200, 200, 201, 204, 206, 206, 231, 231, 232, 236, 236, 240, 240, 243, 243, 248, 248, 258, 258, 262, 300, 300, 301, 303, 307], "ζ = 1/2*": [60, 60, 71, 71, 88, 91, 102, 102, 105, 116, 123, 125, 131, 131, 146, 152, 167, 167, 173, 176, 179, 179, 182, 186, 186, 195, 196, 196, 196, 206, 211, 211, 218, 237, 237, 237, 240, 242, 244, 244, 251, 251, 252, 253, 253, 264, 281, 297, 297, 308, 315], "ζ = 1": [60, 60, 63, 104, 109, 109, 112, 113, 114, 114, 115, 115, 118, 138, 146, 153, 153, 154, 172, 172, 173, 187, 188, 188, 189, 190, 199, 199, 200, 204, 207, 212, 212, 231, 232, 232, 239, 239, 242, 242, 246, 250, 261, 261, 262, 265, 275, 293, 293, 298, 322]}, "(ζ, ζ, 0)": {"ζ = 0": [0, 0, 0, 60, 65, 65, 97, 97, 99, 113, 134, 137, 139, 143, 143, 169, 169, 170, 176, 180, 186, 187, 192, 192, 194, 194, 200, 200, 201, 204, 206, 206, 231, 231, 232, 236, 236, 240, 240, 243, 243, 248, 248, 258, 258, 262, 300, 300, 301, 303, 307], "ζ = 1/4*": [41, 46, 68, 68, 72, 82, 98, 100, 101, 110, 126, 128, 136, 140, 142, 162, 169, 172, 174, 176, 178, 181, 184, 189, 192, 195, 198, 201, 204, 204, 205, 206, 228, 234, 235, 237, 239, 241, 242, 245, 246, 248, 253, 255, 256, 261, 290, 294, 299, 309, 311], "ζ = 1/2": [61, 62, 76, 83, 86, 92, 94, 102, 109, 115, 124, 124, 135, 142, 142, 149, 159, 168, 174, 175, 176, 176, 177, 185, 189, 190, 193, 204, 204, 204, 207, 207, 222, 235, 236, 236, 243, 245, 248, 248, 249, 249, 251, 256, 258, 265, 274, 289, 297, 313, 314]}, "(ζ, ζ, ζ)": {"ζ = 0": [0, 0, 0, 60, 65, 65, 97, 97, 99, 113, 134, 137, 139, 143, 143, 169, 169, 170, 176, 180, 186, 187, 192, 192, 194, 194, 200, 200, 201, 204, 206, 206, 231, 231, 232, 236, 236, 240, 240, 243, 243, 248, 248, 258, 258, 262, 300, 300, 301, 303, 307], "ζ = 1/2*": [60, 63, 63, 91, 91, 92, 92, 95, 110, 128, 129, 129, 143, 143, 144, 152, 156, 162, 162, 168, 175, 180, 180, 190, 195, 196, 198, 200, 200, 206, 206, 208, 209, 235, 235, 237, 238, 241, 244, 245, 245, 256, 258, 258, 259, 272, 274, 274, 297, 315, 315], "ζ = 1": [60, 60, 63, 104, 109, 109, 112, 113, 114, 114, 115, 115, 118, 138, 146, 153, 153, 154, 172, 172, 173, 187, 188, 188, 189, 190, 199, 199, 200, 204, 207, 212, 212, 231, 232, 232, 239, 239, 242, 242, 246, 250, 261, 261, 262, 265, 275, 293, 293, 298, 322]}}, "density_of_states": {"bin_width_cm-1": 20, "percent_of_modes": [0, 0, 1, 6, 6, 7, 7, 4, 11, 11, 10, 8, 16, 3, 5, 4, 0]}, "mean_frequency_cm-1": 188, "mean_frequency_by_element_cm-1": {"Hf": 117, "Co": 212, "Ge": 208}, "debye_temperature_of_the_mean_frequency_K": 361, "widest_gap_cm-1": 0, "zero_point_energy_meV_per_atom": 35.0, "vibrational_free_energy_meV_per_atom": {"50 K": 35, "100 K": 32, "200 K": 16, "298 K": -11, "600 K": -135, "1000 K": -358}, "vibrational_entropy_J_per_K_mol_atoms": {"50 K": 2.3, "100 K": 8.9, "200 K": 21.4, "298 K": 30.3, "600 K": 47.1, "1000 K": 59.7}, "isochoric_heat_capacity_J_per_K_mol_atoms": {"50 K": 5.3, "100 K": 14.1, "200 K": 21.2, "298 K": 23.1, "600 K": 24.5, "1000 K": 24.8}, "isochoric_specific_heat_at_298_K_J_per_g_K": 0.252, "mean_on_site_force_constant_N_per_m": {"Hf": 168, "Co": 167, "Ge": 200}, "rms_displacement_along_one_axis_at_298_K_Å": {"Hf": 0.069, "Co": 0.064, "Ge": 0.064}, "rms_displacement_along_one_axis_at_0_K_Å": {"Hf": 0.031, "Co": 0.039, "Ge": 0.036}}, "structure": {"cell": {"a": 7.8}, "sites": [["Hf", "8c", 0.25, 0.25, 0.25], ["Co", "2a", 0, 0, 0], ["Co", "12d", 0.25, 0, 0.5], ["Ge", "12e", 0.3164, 0, 0]], "relaxed_in": "r²SCAN", "starting_structure": "a calculated one from the Materials Project"}, "ground_state": {"method": "r²SCAN", "program": "dft", "energy_above_hull_meV_per_atom": 0, "magnetic_order": "ferrimagnetic"}, "notes_on_the_results": {"notes": ["The zone's boundary is listed only where a wave doubles the cell. The softest mode there has 82% of its kinetic energy on Hf and 17% on Ge. Hf moves furthest.", "The spectrum has no gap wider than 6 cm⁻¹.", "The remaining notes are on the crystal's structure and ground state.", "In its magnetic order, a distortion strains the crystal by up to 0.2% and shifts atoms by up to 0.02 Å, which is averaged out in the structure that is given."]}, "run_times": {"this_property": ["r²SCAN single point, 15 runs (17 atoms, 8×8×8 k-mesh, spin-polarised): 56 s to 6.3 min each on 16 vCPUs (AMD EPYC), summing to 76 min.", "r²SCAN single point, 31 runs (34 atoms, 256 k-points, spin-polarised): 6.5 to 9.7 min each on 32 vCPUs (AMD EPYC), summing to 4.0 h.", "phonopy, phonon spectrum and thermal properties from given force constants (17 atoms): 2 s on 4 vCPUs (AMD EPYC).", "phonopy, phonon density of states from given force constants (17 atoms): 2 s on 4 vCPUs (AMD EPYC).", "phonopy, phonon dispersion from given force constants (17 atoms): 2 s on 4 vCPUs (AMD EPYC).", "Together these used 147 vCPU-hours."]}}